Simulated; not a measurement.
{"formula": "La3RhO6", "space_group": "R-3", "property": "Seebeck coefficient against doping and temperature", "of": {"carriers": "electrons"}, "method": {"name": "Boltzmann equation at a constant relaxation time, on r²SCAN's bands with spin–orbit coupling", "program": "The DFT code and BoltzTraP2 26.3.1", "known_error": "In our only tests with gaps over 1 eV in r²SCAN, on three oxides and TiCoSb, whose gaps reach 2.2 eV, it fell short of all 14 measured coefficients, typically by a third."}, "notes": ["BoltzTraP2 interpolated the bands from 26 k-points that symmetry leaves distinct, and misses further points near the edges by about 1 meV.", "Each mass is that of one parabolic band with as many electrons and the same conductivity or Seebeck coefficient.", "The values without an axis are for grains of all orientations side by side.", "While one sign of carrier conducts, the coefficient depends on how the relaxation time changes with energy, and not on its length. The second set of values has scattering in proportion to the density of states, which in doped crystals missed measurements by more, nearly always falling short, and sometimes had the wrong sign.", "Doping only moves the Fermi level in the static crystal's bands, which is crude at 10²¹ per cm³. Phonon drag and polarons are left out, and whether the crystal can be so doped or so heated isn't calculated.", "The remaining notes are on the crystal's structure and ground state.", "In our tests on compounds of Rh, Ir, Pd, Pt or Au with oxygen or a halogen, the gap in r²SCAN was typically 30 to 50% narrower than HSE06's, which may itself be too wide."], "caution": "Some of these results are doubtful; see the notes after them.", "values": {"net_doping_per_cm3": [1e+18, 1e+19, 1e+20, 1e+21], "seebeck_coefficient_microvolt_per_K": {"300 K": [-788, -589, -391, -191], "600 K": [-812, -614, -415, -212], "900 K": [-812, -619, -420, -216]}, "seebeck_coefficient_with_scattering_by_density_of_states_microvolt_per_K": {"300 K": [-792, -594, -396, -204], "600 K": [-820, -622, -423, -220], "900 K": [-817, -624, -425, -221]}, "seebeck_coefficient_by_axis_microvolt_per_K": {"a": {"300 K": [-790, -592, -393, -194], "600 K": [-814, -616, -417, -214], "900 K": [-814, -620, -421, -218]}, "c": {"300 K": [-782, -583, -384, -184], "600 K": [-807, -609, -410, -207], "900 K": [-807, -615, -417, -213]}}, "conductivity_over_relaxation_time_1e18_per_ohm_m_s": {"300 K": [0.0021, 0.021, 0.21, 2.0], "600 K": [0.0015, 0.015, 0.15, 1.4], "900 K": [0.0011, 0.011, 0.11, 1.0]}, "conductivity_over_relaxation_time_by_axis_1e18_per_ohm_m_s": {"a": {"300 K": [0.0023, 0.023, 0.22, 2.1], "600 K": [0.0016, 0.016, 0.16, 1.5], "900 K": [0.0012, 0.012, 0.12, 1.1]}, "c": {"300 K": [0.0019, 0.019, 0.19, 1.7], "600 K": [0.0012, 0.012, 0.12, 1.2], "900 K": [0.00093, 0.0092, 0.091, 0.85]}}, "undoped_seebeck_coefficient_microvolt_per_K": {"900 K": -617}, "undoped_seebeck_coefficient_with_scattering_by_density_of_states_microvolt_per_K": {"900 K": -630}, "undoped_seebeck_coefficient_by_axis_microvolt_per_K": {"a": {"900 K": -656}, "c": {"900 K": -521}}, "undoped_conductivity_over_relaxation_time_1e18_per_ohm_m_s": {"900 K": 0.00014}, "undoped_conductivity_over_relaxation_time_by_axis_1e18_per_ohm_m_s": {"a": {"900 K": 0.00015}, "c": {"900 K": 0.00012}}, "undoped_carriers_of_each_sign_per_cm3": {"900 K": 9.8e+16}, "fermi_level_above_the_conduction_band_bottom_eV": {"300 K": [-0.19, -0.13, -0.07, -0.01], "600 K": [-0.42, -0.3, -0.18, -0.06], "900 K": [-0.66, -0.48, -0.3, -0.11]}, "conductivity_mass_in_electron_masses": {"300 K": [13, 13, 13, 14], "600 K": [19, 19, 19, 20], "900 K": [25, 25, 25, 27]}, "seebeck_mass_in_electron_masses": {"300 K": [9.8, 9.8, 9.7, 8.9], "600 K": [5.9, 5.9, 5.8, 5.3], "900 K": [4.1, 4.1, 4.1, 3.7]}, "highest_power_factor_over_relaxation_time_1e10_W_per_m_K2_s": {"300 K": 7.1, "600 K": 6.2, "900 K": 4.9}, "doping_at_that_power_factor_per_cm3": {"300 K": 1e+21, "600 K": 1e+21, "900 K": 1e+21}, "seebeck_coefficient_at_that_power_factor_microvolt_per_K": {"300 K": -191, "600 K": -212, "900 K": -216}, "gap_of_these_bands_eV": 1.67}, "structure": {"cell": {"a": 10.173, "c": 10.376}, "sites": [["La", "18f", 0.0477, 0.2686, 0.1805], ["Rh", "3a", 0, 0, 0], ["Rh", "3b", 0, 0, 0.5], ["O", "18f", 0.0308, 0.194, 0.904], ["O", "18f", 0.0394, 0.1989, 0.3992]], "relaxed_in": "r²SCAN", "starting_structure": "a calculated one from the Alexandria database"}, "ground_state": {"method": "r²SCAN", "program": "dft", "energy_above_hull_meV_per_atom": 61, "magnetic_order": "none"}, "notes_on_the_results": {"notes": ["The electrons are so heavy that they may hop rather than move in bands, which the calculation assumes.", "The bands have a gap of 1.67 eV, against a gap of 1.72 eV without spin–orbit coupling. r²SCAN puts empty f bands too low and filled ones too high, so these results would be unreliable if the narrow f bands of La lay near a band edge, which this calculation doesn't tell.", "Within 0.3 eV of their bottom, the conduction bands have minima at the zone-boundary point k = (0.5, 0, 0.5) (3 valleys) and at Γ (one valley, 0.04 eV higher). Here k is in the reciprocal axes of the conventional cell. Valleys with a barrier of under 15 meV between them count as one.", "The undoped values hang on the gap, and the coefficient above all on the assumption that electrons and holes have the same relaxation time. At 900 K they hold only for a perfect crystal, since a real one's defects can outnumber so few carriers. At 900 K the coefficient can be tens of μV/K off, since the sums count no state over 18 kT from the Fermi level. At 300 and 600 K the gap is too wide for the sums to give them.", "The highest power factor is sought among the dopings of 10¹⁷ to 10²¹ per cm³ that give the coefficient the carriers' own sign, and leave the Fermi level within 0.5 eV of the gap. At 300, 600 and 900 K it is still rising at one of those limits."]}, "run_times": {"this_property": ["r²SCAN+SOC single point with band energies, 2 runs (20 atoms, 54 k-points): 19 s (bands at 36 k-points) and 23 s (bands at 26 k-points) on 16 vCPUs.", "BoltzTraP2, band interpolation and Boltzmann transport (20 atoms, 9 bands, 26 irreducible k-points): 4 s on 4 vCPUs (AMD EPYC).", "BoltzTraP2, band interpolation and search for valleys (20 atoms, 9 bands, 26 irreducible k-points): 2 s on 4 vCPUs (AMD EPYC).", "Together these used 12 vCPU-minutes."]}}